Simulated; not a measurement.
{"material": "amorphous Si₈₆N₁₄ at 2.564 g/cm³", "nominal_atomic_percent": {"N": 14.0, "Si": 86.0}, "how_its_cells_were_made": "Learned potentials (NEPs) cooled 6 melts of about 100 atoms (starting temperature 2700 to 3100 K) at 4.7 to 78 K/ps, at the stated density. Of several coolings of each, the amorphous one of lowest energy was annealed by the learned potential PET-MAD. The amorphous ones were 6 from NEP89. VASP, in r²SCAN+rVV10 without spin, then relaxed each glass's atoms at 0 K. Springs hindered gas molecules from forming while it was hot. The density is an input. So fast a quench leaves far more dangling bonds than a real film has, and the composition may really crystallise or unmix.", "cell": "Number 1 of 6. One cell's values scatter about the glass's.", "atoms_in_the_cell": {"N": 14, "Si": 86}, "structure": {"method": "A learned potential's quench, last relaxed in r²SCAN+rVV10 by our DFT code.", "cubic_cell_side_angstrom": 11.914, "positions_angstrom": {"N": [[6.94, 2.53, 6.04], [11.3, 8.81, 1.13], [8.81, 0.55, 6.49], [6.14, 9.79, 0.31], [11.2, 7.28, 3.41], [2.52, 0.4, 1.64], [9.6, 3.32, 6.9], [2.69, 2.47, 3.71], [10.49, 5.58, 5.42], [2.68, 4.66, 11.47], [0.5, 2.55, 2.14], [0.76, 0.21, 3.68], [6.17, 0.12, 7.11], [0.81, 4.4, 4.11]], "Si": [[6.48, 2.39, 9.49], [5.9, 3.59, 5.1], [6.83, 4.46, 3.19], [7.77, 9.21, 0.56], [5.64, 11.44, 0.04], [3.25, 4.46, 1.26], [6.7, 8.38, 3.92], [5.67, 5.97, 10.12], [7.58, 5.84, 7.54], [0.66, 4.42, 7.54], [10.19, 10.09, 9.18], [5.76, 6.54, 0.46], [11.48, 8.9, 2.86], [11.4, 5.77, 10.72], [2.07, 0.39, 7.5], [7.95, 6.49, 3.33], [4.84, 2.68, 0.87], [11.78, 10.36, 0.48], [8.0, 9.99, 2.78], [5.94, 1.82, 7.32], [8.31, 4.65, 11.75], [11.52, 3.8, 3.02], [11.12, 0.51, 4.41], [11.22, 8.4, 7.56], [0.33, 5.32, 5.48], [11.17, 6.09, 8.4], [9.77, 2.39, 3.83], [4.16, 11.61, 10.06], [1.66, 6.1, 11.38], [1.03, 9.2, 6.03], [2.78, 3.87, 8.18], [4.87, 8.6, 0.14], [6.07, 11.23, 8.66], [3.18, 8.69, 1.7], [1.94, 6.66, 1.69], [0.4, 9.94, 10.16], [1.84, 7.06, 5.68], [1.28, 10.43, 3.9], [10.63, 2.11, 9.79], [8.66, 2.24, 5.94], [4.18, 8.9, 7.97], [7.4, 9.26, 5.97], [8.1, 6.81, 0.98], [9.53, 0.15, 10.45], [0.88, 1.74, 10.68], [4.28, 0.6, 1.65], [9.69, 9.0, 5.86], [4.49, 2.05, 10.6], [2.62, 7.21, 7.87], [2.43, 4.21, 3.45], [9.98, 11.32, 7.11], [1.65, 1.42, 2.81], [3.8, 6.26, 4.5], [11.6, 2.09, 0.68], [4.38, 8.41, 3.71], [11.83, 0.71, 6.67], [7.12, 3.14, 1.28], [3.59, 10.39, 4.57], [7.37, 11.6, 5.93], [1.8, 11.76, 9.73], [5.45, 5.57, 6.29], [9.93, 6.96, 4.54], [10.42, 3.76, 11.45], [11.53, 6.12, 2.1], [8.49, 1.4, 2.14], [10.52, 7.42, 0.29], [4.22, 5.63, 8.29], [7.25, 0.41, 10.41], [11.05, 2.67, 7.65], [9.07, 8.58, 10.62], [2.93, 10.34, 6.75], [1.77, 7.97, 9.95], [4.89, 0.21, 3.82], [7.4, 7.42, 9.31], [1.91, 10.67, 1.57], [6.45, 9.05, 8.04], [3.7, 9.19, 10.19], [10.17, 0.23, 0.79], [9.65, 5.07, 6.88], [4.03, 2.16, 4.75], [3.6, 2.08, 7.01], [4.93, 5.59, 2.39], [7.37, 4.5, 9.58], [2.56, 3.3, 10.38], [10.01, 10.34, 3.92], [7.16, 0.07, 3.6]]}}, "density": {"method": "It's an input.", "g_per_cm3": 2.56}, "pressure": {"method": "The static pressure at that density, in r²SCAN+rVV10 by our DFT code.", "known_error": "It was within 1.5 GPa of VASP's in 19 films. It depends on the quench, and isn't a prediction of a deposited film's stress.", "gpa": 2.8}, "thermal_conductivity": {"method": "Calculated by the harmonic theory of Allen and Feldman, in r²SCAN+rVV10 without spin, by our plane-wave PAW DFT code. That relaxed the cell's atoms again at its volume, to 0.003 eV/Å, and found its force constants by perturbation theory, at 500 eV and the k-point (¼, ¼, ¼). They were interpolated to 4×4×4 wavevectors. The long-ranged forces of the Born charges are left out in this cell, where the filled and empty levels at that k-point, which may be a defect's, lie within 0.5 eV, and the levels there are smeared by 0.05 eV. A mode's diffusivity sums its couplings to the others by the heat flux, and we gave that sum's delta function a Gaussian's standard deviation of 1.2 meV, which is four spacings of the lower half of the modes. The modes have Bose–Einstein statistics, and the structure is frozen at every temperature. Anharmonicity, the long free paths of sound waves, any electrons' heat and a film's interfaces are left out.", "known_error": "It failed its check, and can read far too low. For 17 films of silicon nitride, silicon and carbon at room temperature, it gave a median 0.7 of the measured value, and 0.4 to 1.0 for eight in ten. It told them apart no better than one constant does. Hydrogenated silicon came out at a third of the measured value, and a bulk diamond-like carbon at under a tenth. Three carbon films read 0.8 to 1.5 at room temperature, and 0.4 to 0.9 at 100 K.", "cautions": ["Some of these results are doubtful; see the notes after them."], "at_300_k_w_per_m_k": 0.812, "along_x_y_and_z_at_300_k_w_per_m_k": [0.834, 0.859, 0.743], "by_temperature_w_per_m_k": {"100 K": 0.468, "150 K": 0.628, "200 K": 0.721, "250 K": 0.777, "300 K": 0.812, "400 K": 0.851, "500 K": 0.871, "600 K": 0.883}, "notes_on_the_results": {"cautions": ["In this cell, halving or doubling the Gaussian changes the value at 100 K by 15%."]}}, "run_times": ["r²SCAN+rVV10 relaxation, perturbation theory and Allen–Feldman sums in our DFT code (100 atoms): 642 s on 16 vCPUs (AMD EPYC)."]}